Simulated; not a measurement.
{"fragment": "F", "formula": "F", "covered_by": "N*, 9 in the cell, or 8.0 a nm²", "face": "Mo(110)", "about": "Part of a network of reactions for the thermal atomic layer deposition of Mo on itself. The slab was cut from the crystal at rev-vdW-DF2's lattice (a = 3.149 Å), and is 6.7 Å thick, with its lowest 50% of atoms held. In rev-vdW-DF2's tests of this slab with Cl, CO and an adatom, a finer k-mesh than the energies' moved an energy of adsorption by up to 0.03 eV (1.5%), a wider cell (where the site was the same) by 0.02 eV (0.8%), and more held layers by 0.02 eV (0.9%), where the percentages are of those energies' mean size. ", "method": "Plane-wave PAW DFT in our DFT code. rev-vdW-DF2 made the structures and vibrations, from starts that learned potentials proposed, and r²SCAN+rVV10, optB88-vdW and RPBE are single points on those structures. optB88-vdW is close kin to rev-vdW-DF2, so their agreement shows little. RPBE has no dispersion, so it binds large fragments too weakly, to the slab and to each other. A star marks what is adsorbed. Energies are electronic, with no zero-point energy unless they say so. PET-MAD ran with D3 dispersion. The slab is Mo64, with its lowest 32 atoms held, in a cell of 1.12 nm² by 22.5 Å, with a dipole correction. Its k-mesh is 2×2 shifted for structures and 3×3 for energies, which are extrapolated from a Gaussian smearing of 0.2 eV. Each energy had a search for lower electronic states. rev-vdW-DF2's also tested for a magnet, and the other methods have spin only where it found one. In a bond or a structure the slab's atoms are marked (s) and the layer's (l), and z is from the slab's highest atom under the layer alone. Atoms count as bonded within 1.22 times the sum of their covalent radii plus 0.1 Å, and hollows of different stacking aren't told apart. Wavenumbers are with the slab held still, so by the reduced mass the stretch of a bond to one of its atoms is too low, by up to about half where that atom is much the lighter. The layer is held still too, so the stretch of a heavy atom's bond to one of its light atoms can be several times too low. The layer's copies are spectators, and whatever the equation names is added to them. Every structure has that same count, which stay whole on the slab but are arranged anew, and its energy is taken against the layer alone, as its own search arranged it, which needn't be the lowest way. What is added can squeeze the spectators into the rest of a small cell, which can cost more than on a wide face at this coverage. Only a metal atom that is added, bare or in a complex, may bond to spectators, and not if one of its ligands is their like. Any other bond to one counts as another species, and so as another step. Whether such a layer would form, or last at a process's temperature, isn't tested here.", "the_layer_alone_in_rev-vdW-DF2": {"copies_by_their_bonds": {"N to 3 Mo": 6, "N to 4 Mo": 3}}, "known_errors": ["Against 9 binding energies of H, O and small molecules on Ru, Rh and Ir, derived from measurements, the mean absolute error was 0.33 eV (29% of the mean size) in rev-vdW-DF2, 0.49 (43%) in r²SCAN+rVV10, 0.33 (29%) in optB88-vdW and 0.29 (25%) in RPBE. In rev-vdW-DF2, all of them were too strong. RPBE's error is mostly that of NH₃ and two alkanes, which it binds too weakly or not at all. In rev-vdW-DF2, 7 differences between them of over 0.2 eV (0.61 on average) were 25% off, and 100% had the right sign. So rev-vdW-DF2 missed our pass mark (0.2 eV and 25%, with differences under 50% off and 85% right in sign). Trends between faces are barely tested. No measured case had a halogen, a precursor or a large ligand, or was on Mo or a compound.", "That check is of clean faces. Among spectators only two values were checked, water's binding among O on Ru and CO's barrier to burning among O on Rh (with 0.44 of a layer, against the measured 0.5), and the mean absolute error was 0.18 eV (20% of the mean size) in rev-vdW-DF2, 0.33 (37%) in r²SCAN+rVV10, 0.18 (21%) in optB88-vdW and 0.27 (30%) in RPBE. These are too few for a pass.", "A lower arrangement may exist. A fragment that is no step's reactant has seldom had such a start.", "Of 161 random states and tops on covered faces, a search twice as long from another seed found one lower by over 0.1 eV for 29 (18%), by 1.12 eV at most, and only a higher one for 25. It found one for 1 of the 2 that had none.", "In 14 random cases with no spin in the narrower cells, VASP's r²SCAN+rVV10 gave the saddles' heights over their two ends within 0.008 eV of this program's on average (1.0% of their mean size), and 0.04 eV at worst."], "search": "The learned potential PET-MAD relaxed 56 starts, and then 32 changes to the lowest. Another learned potential relaxed the lowest again. DFT relaxed 5 of the proposed structures.", "reaction": "F(g) → F*", "its_energy_eV": {"covered": {"rev-vdW-DF2": -4.62, "r²SCAN+rVV10": -4.6, "optB88-vdW": -4.59, "RPBE": -4.0, "range": "0.62 eV, 14% of their mean size (0.03 eV without RPBE)", "signs": "agree"}, "clean": {"rev-vdW-DF2": -5.18, "r²SCAN+rVV10": -5.14, "optB88-vdW": -5.18, "RPBE": -4.61}}, "rise_from_the_clean_face_eV": {"rev-vdW-DF2": 0.56, "r²SCAN+rVV10": 0.54, "optB88-vdW": 0.59, "RPBE": 0.61, "range": "0.07 eV, 12% of their mean size (0.05 eV without RPBE)", "signs": "agree"}, "in_rev-vdW-DF2": {"bonded": "F to 2 Mo", "bonded_on_the_clean_face": "F to 3 Mo", "bonds_to_the_slab_Å": {"F1–Mo(s)": [2.11, 2.14]}, "bader_charge_e": -0.66, "work_function_eV": {"the_layer_alone": 5.47, "with_it": 5.63}, "wavenumbers_cm-1": "147 304 412", "to_the_nearest_spectators_Å": ["F1–N(l) 2.64", "F1–N(l) 2.73", "F1–N(l) 2.79"], "structure_Å": "F1 0.00 0.00 1.49; Mo(s) 1.24 0.29 -0.19; Mo(s) -1.38 0.61 -0.02; N(l) -1.20 2.29 0.98; N(l) 2.61 -0.62 1.00; N(l) -2.39 -1.05 0.50"}, "run_times": ["a search for a fragment's layers with the learned potential PET-MAD (86 atoms): 2,232 s on 16 vCPUs (AMD EPYC).", "anneals by molecular dynamics, and relaxations with a learned potential, and not DFT (73 atoms): 90 s on one shared H100.", "relaxations with a learned potential, and not DFT, 2 runs (73 to 74 atoms): 1 s each on one shared H100.", "rev-vdW-DF2 relaxation of a slab in our DFT code, 10 runs (73 to 74 atoms): 52 to 177 s each on 16 vCPUs (AMD EPYC, Intel Xeon).", "rev-vdW-DF2 single point on a slab in our DFT code, with a search for lower electronic states, 3 runs (73 to 74 atoms): 69 to 267 s each on 16 vCPUs (AMD EPYC, Intel Xeon).", "a search for a fragment's poses with the learned potential PET-MAD (65 atoms): 41 s on 16 vCPUs (AMD EPYC).", "a search for a fragment's poses among spectators with the learned potential PET-MAD (74 atoms): 249 s on 16 vCPUs (AMD EPYC).", "r²SCAN+rVV10 single point on a slab in our DFT code, with a search for lower electronic states, 2 runs (73 to 74 atoms): 105 to 186 s each on 16 vCPUs (AMD EPYC).", "optB88-vdW single point on a slab in our DFT code, with a search for lower electronic states, 2 runs (73 to 74 atoms): 43 to 58 s each on 16 vCPUs (AMD EPYC).", "RPBE single point on a slab in our DFT code, with a search for lower electronic states, 2 runs (73 to 74 atoms): 35 to 58 s each on 16 vCPUs (AMD EPYC).", "rev-vdW-DF2 force constants of an adsorbate by finite differences in our DFT code (74 atoms): 127 s on 16 vCPUs (AMD EPYC)."]}